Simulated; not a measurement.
{"material": "amorphous Ge₃₃Se₃₆Te₃₁", "family": "infrared chalcogenide glasses", "design": {"base": "Ge", "second": "Te", "second_percent": 31, "third": "Se", "third_percent": 36, "fourth": null, "fourth_percent": 0}, "nominal_atomic_percent": {"Ge": 33.0, "Se": 36.0, "Te": 31.0}, "method": "One cell of this glass, which learned potentials quenched from the melt and DFT then relaxed. One cell's values scatter about the glass's. The melts were cooled under a load, which was chosen to bring six trial glasses near their measured densities. So fast a quench leaves more disorder than a real glass has, and the composition may really crystallise or unmix. VASP then calculated the cells in r²SCAN+rVV10 at one k-point, without spin. A cell counts as relaxed if no force is over 0.15 eV/Å. A learned potential proposes how the ions follow a strain or a field, and directions in which it slides are pinned. That can leave one cell's modulus a fifth too high. The moduli are Voigt's averages, an upper bound. Neighbours are counted within 0.4 Å of the sum of their covalent radii but not across four-membered rings, and their means are over the atoms. The mean bond length averages each kind of bond's median. The formation energy is from the elements' crystals and molecules, whose runs had their own cutoff and k-meshes, with no correction. The electrons' responses are plain r²SCAN's. The spectrum is of independent electrons on a finer mesh, with the empty bands raised by HSE06's shift. Tauc's line is fitted where α is 100,000 to 400,000 per cm. The index is at 1550 nm, from that spectrum alone. The index leaves out the defects' absorption, below the Tauc gap or under 0.25 eV in r²SCAN. A nearly gapless cell's index can be a fifth from the others'.", "check_against_measurements": {"summary": "Against measurements on chalcogenide films and glasses, this method's mean error, and its root-mean-square error in a change, were: density 3% low and 4% (32 cases, and 1 with no value); Young's modulus 14% low and 20% (32 cases); index 7% high and 11% (18 cases); dielectric constant κ 4% high and 24% (8 cases, and 2 with no value); Tauc gap 22% low and 29% (27 cases). Over amorphous materials of all sorts, they were 1% high and 2% for 50 bond lengths, and 1% high and 13% for 53 coordination numbers. Between like materials the Tauc gap did no better than predicting no change. There were too few cases to judge dielectric constant κ. No formation energy or thermal conductivity was compared.", "properties": {"density": {"bar": "met", "least_change_taken_as_resolved": "10%"}, "Young's modulus": {"bar": "missed, with an error in a change of 20%, against a bar of 13% and 44% for predicting no change", "least_change_taken_as_resolved": "22%"}, "refractive index": {"bar": "missed, with an error in a change of 11%, against a bar of 3.5% and 22% for predicting no change", "least_change_taken_as_resolved": "13%"}, "mean bond length": {"bar": "missed, with an error in a change of 2.7% among films, against a bar of 2% and 22% for predicting no change", "least_change_taken_as_resolved": "4%"}, "mean coordination number": {"bar": "missed, with an error in a change of 13% (15% among films), against a bar of 10% and 69% for predicting no change", "least_change_taken_as_resolved": "17%"}}, "failed": {"Tauc gap, between like materials": "an error in a change of 29%, against a bar of 9% and 24% for predicting no change"}}, "atoms_in_the_cell": {"Ge": 33, "Se": 36, "Te": 31}, "density_g_per_cm3": 4.774, "youngs_modulus_gpa": 20.278, "mean_coordination": 2.64, "mean_bond_length_angstrom": 2.518, "formation_energy_ev_per_atom": -0.077, "static_dielectric_constant": 13.978, "refractive_index": 3.225, "tauc_gap_ev": 0.83, "bulk_modulus_gpa": 15.46, "shear_modulus_gpa": 7.912, "electronic_dielectric_constant": 9.518, "hse06_gap_between_levels_at_gamma_ev": 1.052, "failures": [], "structure_from_the_learned_potential": {"cubic_cell_side_angstrom": 14.722, "positions_angstrom": {"Ge": [[4.88, 3.768, 6.111], [5.656, 9.607, 6.432], [6.923, 11.711, 12.634], [9.675, 8.105, 10.595], [9.621, 11.853, 9.657], [7.536, 4.181, 3.592], [12.148, 9.171, 6.034], [0.387, 11.786, 3.451], [3.314, 11.744, 10.835], [7.182, 6.097, 6.218], [1.746, 3.253, 4.115], [11.79, 12.727, 4.601], [3.781, 14.485, 3.124], [5.957, 12.18, 9.201], [0.427, 1.469, 11.727], [13.439, 12.642, 6.577], [8.733, 2.956, 7.826], [9.419, 3.59, 0.685], [5.94, 1.558, 5.588], [12.807, 3.498, 11.222], [4.402, 12.921, 14.52], [2.888, 3.723, 12.851], [7.386, 10.487, 1.338], [11.537, 0.361, 8.463], [13.354, 8.107, 4.104], [0.998, 6.426, 10.55], [8.83, 4.524, 11.668], [1.157, 5.197, 13.996], [10.148, 10.393, 13.441], [10.605, 9.663, 2.358], [1.014, 5.342, 3.004], [12.872, 7.744, 8.834], [11.519, 0.962, 2.229]], "Se": [[8.993, 5.968, 9.718], [11.059, 2.221, 7.177], [14.344, 6.063, 4.822], [14.423, 4.753, 1.11], [6.717, 11.698, 7.03], [5.568, 5.45, 4.421], [10.354, 13.111, 7.735], [14.52, 6.022, 8.552], [7.779, 13.252, 10.308], [2.667, 1.375, 12.492], [7.812, 5.168, 1.458], [10.378, 14.574, 4.051], [5.37, 10.423, 10.752], [6.816, 11.665, 3.388], [7.112, 1.853, 3.471], [8.967, 9.689, 8.912], [0.902, 12.615, 5.587], [5.902, 13.89, 12.906], [2.549, 3.895, 6.299], [7.331, 0.884, 7.323], [11.977, 7.881, 11.053], [14.255, 5.882, 12.378], [2.496, 12.304, 12.936], [14.699, 2.659, 9.785], [4.012, 13.503, 9.372], [7.686, 8.366, 6.028], [1.584, 10.666, 9.628], [8.351, 8.507, 2.017], [13.823, 14.511, 8.032], [11.285, 7.219, 7.102], [11.525, 7.409, 2.841], [10.935, 3.29, 2.5], [9.022, 11.901, 0.259], [12.868, 11.976, 2.614], [14.109, 14.024, 11.427], [13.76, 2.475, 13.322]], "Te": [[3.198, 5.076, 10.614], [14.408, 1.875, 4.835], [2.211, 12.807, 1.859], [8.509, 8.461, 12.876], [3.212, 6.506, 2.179], [14.12, 0.846, 2.314], [10.172, 10.652, 5.156], [10.687, 4.813, 13.475], [3.981, 14.543, 5.677], [0.763, 9.213, 3.02], [6.422, 5.385, 12.153], [8.214, 1.436, 14.667], [2.332, 8.515, 5.721], [14.44, 10.971, 13.949], [4.228, 10.044, 4.318], [5.16, 3.916, 14.151], [5.249, 10.3, 14.613], [5.956, 4.906, 8.188], [6.229, 13.854, 2.219], [0.87, 8.924, 11.363], [2.413, 7.425, 14.443], [12.241, 9.275, 14.509], [13.818, 13.672, 13.989], [11.26, 11.894, 11.632], [13.317, 10.32, 8.052], [4.055, 8.408, 7.992], [10.723, 0.235, 14.552], [9.33, 4.921, 5.322], [11.253, 0.935, 11.047], [3.331, 2.233, 2.313], [8.704, 2.09, 10.637]]}}, "structure_relaxed_by_dft": {"cubic_cell_side_angstrom": 14.734, "positions_angstrom": {"Ge": [[4.91, 3.729, 6.063], [5.629, 9.516, 6.537], [6.944, 11.802, 12.655], [9.659, 8.135, 10.68], [9.649, 11.867, 9.705], [7.599, 4.202, 3.524], [12.126, 9.132, 6.091], [0.39, 11.776, 3.573], [3.295, 11.79, 10.739], [7.277, 6.046, 6.256], [1.739, 3.278, 4.123], [11.767, 12.848, 4.657], [3.689, 14.45, 3.116], [5.996, 12.176, 9.233], [0.43, 1.513, 11.709], [13.407, 12.604, 6.658], [8.859, 2.928, 7.708], [9.475, 3.548, 0.588], [5.975, 1.547, 5.495], [12.88, 3.612, 11.14], [4.309, 13.102, 14.46], [2.911, 3.745, 12.78], [7.278, 10.56, 1.346], [11.617, 0.316, 8.534], [13.317, 8.129, 4.118], [1.021, 6.475, 10.49], [8.823, 4.539, 11.597], [1.236, 5.209, 13.979], [10.18, 10.434, 13.527], [10.396, 9.736, 2.461], [1.017, 5.358, 2.997], [12.841, 7.737, 8.906], [11.425, 0.906, 2.298]], "Se": [[8.895, 6.065, 9.714], [11.174, 2.127, 7.157], [14.233, 6.014, 4.759], [14.546, 4.633, 1.074], [6.754, 11.603, 7.092], [5.676, 5.478, 4.448], [10.329, 13.153, 7.783], [14.459, 5.968, 8.585], [7.806, 13.279, 10.335], [2.675, 1.385, 12.474], [7.927, 5.191, 1.397], [10.082, 14.424, 3.847], [5.34, 10.461, 10.79], [6.789, 11.764, 3.382], [7.078, 1.884, 3.359], [8.964, 9.705, 8.981], [0.912, 12.608, 5.703], [5.91, 13.997, 12.882], [2.59, 3.942, 6.294], [7.451, 0.863, 7.167], [11.917, 7.709, 11.156], [14.362, 6.007, 12.384], [2.456, 12.422, 12.801], [0.055, 2.693, 9.748], [4.087, 13.552, 9.316], [7.706, 8.333, 6.114], [1.592, 10.757, 9.46], [8.163, 8.539, 2.056], [13.886, 14.451, 8.154], [11.281, 7.143, 7.158], [11.453, 7.513, 2.838], [11.006, 3.277, 2.414], [8.964, 11.957, 0.272], [12.865, 11.804, 2.768], [13.981, 14.127, 11.501], [13.8, 2.609, 13.271]], "Te": [[3.223, 5.116, 10.545], [14.486, 1.9, 5.032], [2.126, 12.744, 1.841], [8.528, 8.479, 12.985], [3.273, 6.444, 2.191], [13.997, 0.618, 2.671], [10.188, 10.699, 5.212], [10.721, 4.812, 13.38], [4.081, 14.468, 5.665], [0.757, 9.216, 3.09], [6.465, 5.437, 12.221], [8.349, 1.34, 14.592], [2.266, 8.355, 5.782], [14.456, 11.058, 13.728], [4.12, 10.005, 4.479], [5.183, 3.891, 14.112], [5.154, 10.462, 14.589], [6.071, 4.716, 8.188], [6.152, 13.912, 2.183], [0.825, 9.027, 11.177], [2.483, 7.425, 14.506], [12.334, 9.555, 14.73], [13.997, 13.789, 14.079], [11.344, 11.792, 11.626], [13.274, 10.266, 8.121], [4.087, 8.218, 8.059], [10.897, 0.186, 14.551], [9.425, 4.958, 5.226], [11.253, 0.995, 11.07], [3.281, 2.203, 2.311], [8.67, 2.139, 10.511]]}}, "run_times": ["melt and quench on a learned NEP in LAMMPS, and an anneal on PET-MAD-S 1.6, 6 runs (100 atoms): 972 to 1,108 s each on 4 vCPUs (AMD EPYC, Intel Xeon).", "r²SCAN+rVV10 relaxation in VASP, 6 runs (100 atoms): 653 to 1,612 s each on 16 vCPUs (AMD EPYC, Intel Xeon).", "r²SCAN response to a field in VASP, with no result: 7,914 s on 16 vCPUs (AMD EPYC).", "r²SCAN+rVV10 elastic constants in VASP, 6 runs (100 atoms): 889 to 1,703 s each on 16 vCPUs (AMD EPYC).", "HSE06 levels in VASP, 4 runs (100 atoms): 177 to 363 s each on 16 vCPUs (AMD EPYC, Intel Xeon).", "r²SCAN optical spectrum in VASP, 4 runs (100 atoms): 346 to 1,054 s each on 16 vCPUs (AMD EPYC, Intel Xeon).", "r²SCAN response to a field in VASP, 3 runs (100 atoms): 2,508 to 4,986 s each on 16 vCPUs (AMD EPYC).", "r²SCAN+rVV10 force constants in VASP, 3 runs (100 atoms): 686 to 1,226 s each on 16 vCPUs (AMD EPYC, Intel Xeon)."]}